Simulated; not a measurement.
{"formula": "TiMnSi2", "space_group": "Immm", "property": "altermagnetism and spin splitting", "method": {"name": "r²SCAN", "program": "dft", "known_error": "Its classing of a given order agreed with a second analysis for all 137 antiferromagnets in our tests, so it is as sure as the calculated order and structure."}, "notes": ["The remaining notes are on the crystal's structure and ground state.", "r²SCAN can give a metal moments that are too large, or that the real one lacks, and can choose the wrong order."], "structure": {"cell": {"a": 4.947, "b": 7.716, "c": 16.451}, "sites": [["Ti", "4i", 0, 0, 0.1417], ["Ti", "8l", 0, 0.2649, 0.4066], ["Mn", "4g", 0, 0.249, 0], ["Mn", "8k", 0.25, 0.25, 0.25], ["Si", "4e", 0.2561, 0, 0], ["Si", "4f", 0.2578, 0.5, 0], ["Si", "4i", 0, 0, 0.3031], ["Si", "4j", 0.5, 0, 0.2061], ["Si", "8l", 0, 0.3471, 0.1342]], "relaxed_in": "r²SCAN", "starting_structure": "a calculated one from the Alexandria database"}, "values": {"is_altermagnet": false, "largest_spin_moment_within_a_sphere_μB": 1.95, "best_other_order_less_best_altermagnet_meV_per_magnetic_atom": -16}, "ground_state": {"method": "r²SCAN", "program": "dft", "energy_above_hull_meV_per_atom": 0, "magnetic_order": "antiferromagnetic"}, "notes_on_the_results": {"notes": ["In the calculated order, spins are parallel out to 8.10 Å, and opposed in all of the Mn2–Mn2 pairs at 8.23 Å and in none at 8.36 Å. That leaves out the Mn atoms with smaller moments. An element's sites are numbered as they come in the structure. The real crystal's pattern can be another.", "It isn't an altermagnet, since a translation takes one spin's atoms to the other's, which makes the two spins' bands the same at every k-point. Of the orders that were searched, the best altermagnet lies 16 meV per magnetic atom higher. That compares the best order of each sort on the structure and k-points of the search's rougher runs, and so leaves out what each gains by relaxing."]}}